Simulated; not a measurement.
{"formula": "Rb2VCl3F", "space_group": "Immm", "property": "magnetic ground state among collinear orders", "method": {"name": "r²SCAN+U+rVV10 (U = 1 eV on V)", "program": "dft", "known_error": "On oxides and halides with a U in our tests, it told rightly whether a magnet has a net moment or is an antiferromagnet in 158 of 184, missed measured ordered moments by 0.3 μB on average, and gave an order to 10 of 11 that really have none. Its competing phases and elements may have used any of our builds. Put on one zero, their energies agreed within 0.13 meV per atom in nine of ten, but about one magnetic run in fifty ended in another state."}, "notes": ["The moments are spins alone, and a site's is that within a sphere whose radius is about 0.4 of its atom's shortest bond.", "In our tests on five chlorides and bromides, the gap in r²SCAN with a U was up to 1.5 eV too narrow. We have tested no fluoride, whose gap may be several eV too narrow."], "caution": "Some of these results are doubtful; see the notes after them.", "structure": {"cell": {"a": 4.187, "b": 5.027, "c": 16.407}, "sites": [["Rb", "4i", 0, 0, 0.3537], ["V", "2a", 0, 0, 0], ["Cl", "2d", 0.5, 0, 0.5], ["Cl", "4i", 0, 0, 0.1546], ["F", "2b", 0, 0.5, 0.5]], "relaxed_in": "r²SCAN+U+rVV10 (U = 1 eV on V)", "starting_structure": "a calculated one from the Alexandria database"}, "values": {"magnetic_order": "antiferromagnetic", "kind_of_order_is_decided_in_this_method": true, "net_moment_μB_per_formula_unit": 0.0, "site_moments_μB": {"V": [2.24, -2.24]}, "list_of_orders": [{"order": "the ground state's order (spins opposed in all of the V–V pairs at 4.19 Å, all at 5.04 Å and half at 8.83 Å)", "energy_meV_per_magnetic_atom": -24}, {"order": "spins opposed in none of the V–V pairs at 4.19 Å, all at 5.04 Å and half at 8.83 Å", "energy_meV_per_magnetic_atom": -13.8}, {"order": "spins opposed in all of the V–V pairs at 4.19 Å, none at 5.04 Å and half at 8.83 Å", "energy_meV_per_magnetic_atom": -10.6}, {"order": "spins opposed in none of the V–V pairs at 4.19 Å, none at 5.04 Å and all at 8.83 Å", "energy_meV_per_magnetic_atom": 0.0}, {"order": "parallel spins", "energy_meV_per_magnetic_atom": 0}]}, "ground_state": {"method": "r²SCAN+U+rVV10", "program": "dft", "energy_above_hull_meV_per_atom": 23}, "notes_on_the_results": {"notes": ["By their coarse meshes of k-points, the list's energies can be several meV off.", "Spins are opposed in all of the V–V pairs at 4.19 Å and in all at 5.03 Å. The spins form alternating (110) layers, 3.2 Å apart. The pairs that Cl or F bridges at over 140° are V–F–V at 4.19 Å (180°), all opposed; and V–Cl–V at 5.03 Å (180°), all opposed.", "This is the lowest state found from six collinear starts. The list's distances and energies, per V, are from rougher runs with fewer k-points, on the structure relaxed from parallel spins. With the two compared states relaxed and with the full k-points, this state lies 25 meV per V below parallel spins. The list leaves out the state without moments, which lies at +2849."]}}